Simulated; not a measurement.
{"formula": "Na2CaRuO4", "space_group": "Imma", "property": "effective masses", "method": {"name": "r²SCAN without spin–orbit coupling or phonons, as the bare bands' conductivity masses, averaged over each edge's carriers at 300 K", "program": "The DFT code and BoltzTraP2 26.3.1"}, "notes": ["A carrier's mass is the harmonic mean over directions.", "The distance to the next band is the least at one k-point, among the states within 0.1 eV of the edge.", "The moments are held in their order, which a real crystal may have lost at 300 K. Another order, even of nearly the same energy, can halve or double a heavy mass.", "Values are capped at 50 mₑ. A heavier mass is only rough, and the interpolation's noise can make it far too light.", "The remaining notes are on the crystal's structure and ground state.", "r²SCAN can choose the wrong magnetic order, or give one to a crystal that really has none."], "caution": "Some of these results are doubtful; see the notes after them.", "values": {"electron_mass_mₑ": 5.6, "electron_masses_by_direction_mₑ": {"along c": 4.6, "along b": 6.1, "along a": 6.7}, "electron_density_of_states_mass_mₑ": 4.4, "effective_density_of_conduction_states_at_300_K_per_cm3": 2.3e+20, "distance_to_the_next_conduction_band_of_its_spin_eV": 0.03, "hole_mass_mₑ": 2.2, "hole_masses_by_direction_mₑ": {"along a": 0.89, "along b": 4.1, "along c": "over 50"}, "hole_density_of_states_mass_mₑ": 6.1, "effective_density_of_valence_states_at_300_K_per_cm3": 3.8e+20, "distance_to_the_next_valence_band_of_its_spin_eV": 0.0}, "structure": {"cell": {"a": 6.428, "b": 6.54, "c": 9.1}, "sites": [["Na", "4a", 0, 0, 0], ["Na", "4c", 0.25, 0.25, 0.25], ["Ca", "4b", 0, 0, 0.5], ["Ru", "4d", 0.25, 0.25, 0.75], ["O", "8h", 0, 0.0442, 0.7494], ["O", "8i", 0.2447, 0.25, 0.5328]], "relaxed_in": "r²SCAN", "starting_structure": "a calculated one from the Alexandria database"}, "ground_state": {"method": "r²SCAN", "program": "dft", "energy_above_hull_meV_per_atom": 25, "magnetic_order": "antiferromagnetic"}, "notes_on_the_results": {"notes": ["Holes: 0.89 mₑ along a, 4.14 along b and 72 along c, with a harmonic mean of 2.17. Their density-of-states mass, with all bands and valleys, is 6.13 mₑ. At the edge's own wavevector, the next band of its spin lies 0.02 eV lower. Among the states within 0.1 eV of the edge, that vertical distance falls to zero.", "The gap of these bands, 0.90 eV, is well under HSE06's, 2.41, so their edges may be other states than the real ones, or have other shapes.", "The magnetic cell is twice as large as the crystal's primitive cell. That folds the bands, so the next band can be the same one, brought from another wavevector.", "The remaining notes are on the crystal's structure and ground state.", "Without a U, the gap in r²SCAN of a compound with moments on an open d shell can be several times too narrow.", "The ground state leaves out spin–orbit coupling, which is strong on Ru, and can change or remove the moments, and with them the order and any gap."], "on_the_method": {"known_error": "We have no test on magnets or on bands as narrow as its electrons', whose masses depend strongly on the functional, and whose real carriers often hop as small polarons."}}, "run_times": {"this_property": ["r²SCAN single point with band energies, 6 runs (32 atoms, 96 k-points, spin-polarised): from 16 s (bands at 1 k-point) to 2.2 min (bands at 203 k-points) on 16 vCPUs, summing to 8.2 min.", "BoltzTraP2, band interpolation and Boltzmann transport (32 atoms, 12 bands, 446 irreducible k-points): 6 s on 4 vCPUs (AMD EPYC).", "Together these used 2.2 vCPU-hours."]}}